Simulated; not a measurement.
{"formula": "FeAuSn2", "space_group": "P-3m1", "property": "magnetocrystalline anisotropy and orbital moments", "method": {"name": "r²SCAN with spin–orbit coupling, in the projected form, by second variation, summed by tetrahedra", "program": "dft", "known_error": "On 20 ferromagnetic metals in our tests, given their measured structures and orders, it had the measured easy direction for 16 and the anisotropy constant within a factor of two for 10, but another order can reverse its sign. r²SCAN has no unique form for spins that can tilt. On 60 random magnets with small cells, in the DFT code but with smearing, older PAW data and coarser k-meshes, the spin–orbit part in its multicollinear form, which we trust less, differed from the projected form's by a median of 21%, and had the other sign for 6. In the projected form, second variation came within 10% of self-consistent runs for 56 of the 58 of those that had both."}, "notes": ["With so heavy an element, second variation can be a third off a self-consistent result.", "The anisotropy is for 0 K, and includes the dipolar energy. We haven't tested the orbital moments against measurements.", "The remaining notes are on the crystal's structure and ground state.", "r²SCAN puts the magnetic metals Cr, Fe and Co too low in energy beside many of their compounds, so one that has been made can seem unstable, most of all where that element is among its competing phases. r²SCAN puts grey tin, the reference for Sn, about 0.1 eV per atom too far below white tin, the metal (against the real difference in Mehl et al., arXiv:2010.07168). So a metal's formation energy can be about 0.1 eV too high for each Sn atom, as our fit to measured intermetallics also finds, with a wide scatter. That changes its energy above the hull only where elemental Sn is a competing phase.", "A non-collinear magnetic order, of which none was calculated, may be lower.", "r²SCAN can give a metal moments that are too large, or that the real one lacks, and can choose the wrong order."], "caution": "The crystal's structure or ground state is in some doubt; see the notes after the results.", "values": {"anisotropy_constant_MJ_per_m3": 0.14, "anisotropy_energy_meV_per_magnetic_atom": 0.071, "easy_axis": "a", "hard_axis": "[0.50 1 0.22]", "direction_is_clear_of_the_k_point_error": true, "orbital_moments_μB": {"spins along a": {"Fe": 0.065, "Au": 0.01}, "spins along [−0.23 −0.45 1]": {"Fe": 0.077, "Au": 0.002}}}, "structure": {"cell": {"a": 4.253, "c": 5.281}, "sites": [["Fe", "1a", 0, 0, 0], ["Au", "1b", 0, 0, 0.5], ["Sn", "2d", "1/3", "2/3", 0.2222]], "relaxed_in": "r²SCAN", "starting_structure": "a guess, made by putting other elements into another crystal's structure, and relaxing or resizing it with learned potentials"}, "ground_state": {"method": "r²SCAN", "program": "dft", "energy_above_hull_meV_per_atom": 94, "magnetic_order": "antiferromagnetic"}, "notes_on_the_results": {"notes": ["In the calculated order, spins are opposed in 2/3 of the Fe–Fe pairs at 4.25 Å and in none at 5.28 Å. The real crystal's pattern can be another.", "Spin–orbit coupling is added to the collinear state by second variation. In r²SCAN the spin moments within atomic spheres are Fe ±2.62 μB.", "The easiest direction is a. Spins along [−0.23 −0.45 1] cost 0.071 meV per magnetic atom more, and along [0.50 1 0.22], the hardest, 0.669. The barrier between the first two is K = 0.138 MJ/m³, to within about 0.045 from the k-points and how they are summed. The order has less symmetry than the crystal, and this is for the domain whose spins are reversed by the shortest step along [110] and kept by that along a.", "In meV per magnetic atom, the energy along [−0.23 −0.45 1] less that along a is made of +0.075 from spin–orbit coupling in second variation with smearing, −0.007 from removing the smearing and +0.003 from the dipolar fields between the atoms (without a sample's shape). Half the change in each element's spin–orbit energy is Fe +0.071, Au +0.081, Sn −0.081. That splits what two elements cause together equally between them, and would add up to the first part if second order were exact.", "Orbital moments are means over a site's atoms, projected on orthogonalised (Löwdin) atomic orbitals, in second variation, and positive where parallel to the atom's spin.", "The dipolar part is summed over the spin density of the run without spin–orbit coupling. It leaves out each atom's field on itself, taking an atom to be all the points that lie nearest to it.", "In its projected form, r²SCAN sees the spin density only along the direction that is being tested, so a tilt of the spins away from that direction has no exchange field.", "The finest k-mesh has 2,016 points. The directions' energies are summed on it by tetrahedra, which have no smearing but converge more slowly with the k-mesh. The density, the spin and orbital moments and the elements' shares have a Gaussian smearing of 0.1 eV. The PAW data and the cutoff, of 561 eV, are the defaults of the DFT code.", "The remaining notes are on the crystal's structure and ground state.", "In its magnetic order, a distortion strains the crystal by up to 0.9% and shifts atoms by up to 0.02 Å, which is averaged out in the structure that is given."]}, "run_times": {"this_property": ["r²SCAN single point (8 atoms, 252 k-points, spin-polarised): 40 s on 8 vCPUs (Intel Xeon).", "NumPy and SciPy, dipolar sum over the spin density: 5 s on 8 vCPUs (Intel Xeon).", "r²SCAN single point with force-theorem magnetic anisotropy, continued from the converged state (8 atoms, 252 k-points, 2,016-point k-mesh for the non-self-consistent bands, spin-polarised): 8.0 min on 8 vCPUs (Intel Xeon).", "Together these used 70 vCPU-minutes."]}}